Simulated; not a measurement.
{"property": "migration barrier of a dopant or an impurity", "host": "WS2", "host_structure": "bulk 2H", "guest": "Ca", "defect": "interstitial Ca", "charge": 2, "unpaired_electrons": 0, "choice_of_charge": "Only this charge was tried. It needn't be the stable one at a given Fermi level.", "definition": "The highest point of the lowest path that was found on which the guest can travel without end in at least one direction, counted from the defect's lowest form (a form is a relaxed local minimum), at a fixed charge and spin. As for diffusion in equilibrium, the path needn't pass through that form, though a guest that starts there has to get out of it first. The guest may take a host atom's site while that atom stays beside it (within 3.3 Å for the lowest form, unless the path has a lower one, and about 4.7 Å on the way, or 0.3 Å more in the larger cell). It leaves out the energy to form the defect, and any trapping at others.", "method": "Plane-wave PAW DFT in our DFT code, on the host's measured lattice (Schutte et al., 1987, doi:10.1016/0022-4596(87)90057-0), with the supercell fixed and all atoms free, but for one far atom in each layer, whose two coordinates along the layer were fixed to keep the layers in register. Forms were relaxed from many starts and joined by climbing-image elastic bands, in r²SCAN at 420 eV, in 72 sites with one mean-value k-point. The search then went on from its low forms and hops in 192 sites with one mean-value k-point. In all it took 52 relaxations and 17 bands in r²SCAN. r²SCAN's barrier is from single points on the deciding structures, at 520 eV with 2×2×2 k-points. HSE06's adds to each of those the change from r²SCAN to HSE06 in the 72-site cell, where both relaxed the forms and the bands. HSE06 had no search of its own. The barrier has no spin polarisation. Single points at 420 eV, with the searches' k-points, then tested the lowest form and the highest saddle against r²SCAN's triplet and, if that lay under 2.5 eV above, against a start with opposite spins. Warnings about magnetism can come from those. A charged cell has a uniform background, and no correction, which would nearly cancel in a barrier. There is no zero-point, thermal, spin–orbit or added dispersion term.", "known_errors": "Against measured barriers of interstitials, r²SCAN missed 13 in covalent semiconductors, mostly silicon, by 0.11 eV on average (at worst 0.75 too low); 5 of H, Li and He in TiO₂, SnO₂ and In₂O₃ by 0.42 eV on average (at worst 1.15 too low); and 10 loosely measured ones, most in nitrides, by 0.43 eV on average (at worst 1.15 too low). HSE06 did about as well. None was of a halogen or in HfO₂, ZrO₂ or Al₂O₃, and a measured barrier can include trapping or be along a harder direction. The search can miss a lower form or path. A second one, with other random starts and twice the effort, moved 3 of 97 barriers by over 0.1 eV. VASP, on the same structures, came within 0.02 eV of 18 r²SCAN barriers of closed-shell defects in hosts with a gap, on average, and 0.11 at worst.", "doubts": ["Some of these results are doubtful; see the notes after them."], "migration_barrier_eV": {"r2SCAN": 1.59, "HSE06": 1.56}, "r2SCAN_barrier_is_for_travel": "within the (0 0 1) plane", "directions": {"about": "These are r²SCAN's as relaxed, and those by extent count from form A. Directions and planes are in the conventional cell, and stand for their equivalents, which together may span more dimensions than one path does. All but the lowest had a lighter search, and so are upper bounds.", "r2SCAN_barriers_by_extent_of_travel_eV": {"within the (0 0 1) plane": 1.59}}, "path": {"about": "Structures and energies here are r²SCAN's as relaxed, before the final single points, and energies count from form A. A letter stands for all of a form's copies by symmetry, and a hop may be taken either way. Up to five of the lowest forms are listed, with those on the path. Other atoms than those named may lie well off their sites.", "forms": {"A": {"r2SCAN_energy_eV": 0.0, "is": "Ca between the sites. Nearest to the guest are 6 S at 2.56 to 2.57 Å."}}, "hops": [{"hop": 1, "between": ["A", "A"], "largest_moves": "Ca by 3.2 Å", "r2SCAN_energies_along_it_eV": [0.0, 0.23, 0.9, 1.59, 1.22, 0.46, 0.08, 0.0], "is_the_highest": true}], "a_sequence_of_hops_that_repeats": [1], "at_the_highest_saddle": "Nearest to the guest are 2 S at 2.37 Å and 4 S at 2.85 Å."}, "r2SCAN_as_relaxed_by_sites_in_the_supercell_eV": {"72": 1.88, "192": 1.59, "72, for the larger cell's form and saddle": 1.88}, "structures": {"about": "The cells are the host's measured ones. The atoms are those within 4.5 Å of the guest, in Å from it, as r²SCAN relaxed them. The saddle needn't lie beside the lowest form.", "space_group": "P6_3/mmc (194)", "conventional_cell_ang": [[3.153, 0.0, 0.0], [-1.577, 2.731, 0.0], [0.0, 0.0, 12.323]], "supercell_ang": [[12.612, 0.0, 0.0], [-6.306, 10.922, 0.0], [0.0, 0.0, 24.646]], "lowest_form": ["Ca 0.00 0.00 0.00", "S 0.00 -1.91 -1.71", "S 0.00 1.91 1.71", "S -1.65 0.96 -1.71", "S 1.65 -0.96 1.71", "S -1.65 -0.96 1.71", "S 1.66 0.96 -1.71", "W -1.59 -0.92 -3.23", "W -1.59 0.92 3.23", "W 1.59 -0.92 -3.23", "W 1.59 0.92 3.23", "W 0.00 1.84 -3.23", "W 0.00 -1.84 3.23", "S -3.15 -1.82 -1.63", "S -3.15 1.82 1.63", "S 3.15 1.82 1.63", "S 3.15 -1.82 -1.63", "S 0.00 -3.64 1.63", "S 0.00 3.64 -1.63"], "highest_saddle": ["Ca 0.00 0.00 0.00", "S 0.00 -1.23 2.03", "S 0.00 1.23 -2.03", "S -1.56 1.69 1.69", "S 1.56 -1.69 -1.69", "S -1.55 -1.69 -1.69", "S 1.55 1.69 1.69", "W 0.00 -0.79 -3.32", "W 0.00 0.79 3.32", "S -3.11 1.02 -1.71", "S 3.11 -1.02 1.71", "S -3.11 -1.02 1.71", "S 3.11 1.02 -1.71", "W -1.65 1.98 -3.40", "W 1.65 -1.98 3.40", "W -1.65 -1.98 3.40", "W 1.65 1.98 -3.40", "S -1.58 3.73 -1.73", "S 1.58 -3.73 1.73", "S 1.58 3.73 -1.73", "S -1.58 -3.73 1.73"]}, "notes_on_the_results": {"doubts": ["r²SCAN's barrier changed by -0.29 eV from the smaller supercell to the larger, so it may not be converged in the cell's size. The larger has twice as many layers but is only 15% wider, so the guest is hardly more dilute along them."]}, "warnings_in_any_run_including_those_set_aside": {"cutoff_below_recommended": "The cutoff of 420 eV is below the recommended 500 eV.", "changed_orbitals": "An atom's p, d or f electrons moved to other orbitals or atoms between two SCF runs.", "neb_end_point": "The last end point has a residual force of 0.101 eV/Å, so the barrier from this end point is underestimated.", "neb_electronic_states": "The barrier may be based on energies from two different electronic states.", "lost_moment": "An atom or the cell lost its initial magnetic moment.", "no_starting_moments": "The calculation may have missed a lower-energy magnetic state."}, "run_times": ["a first look at one charge, with several r²SCAN relaxations side by side, in our DFT code (73 atoms): 213 s on 16 vCPUs (AMD EPYC).", "a stretch of the search, which is many r²SCAN relaxations and elastic bands, in our DFT code, 2 runs (73 to 193 atoms): 2,631 to 5,265 s each on 16 vCPUs (AMD EPYC).", "r²SCAN single point, in our DFT code, 2 runs (73 atoms): 19 to 21 s each on 16 vCPUs (AMD EPYC).", "r²SCAN single point, at the higher cutoff and on the finer mesh, in our DFT code, 2 runs (193 atoms): 196 to 233 s each on 16 vCPUs (AMD EPYC).", "relaxations in r²SCAN and then in HSE06, in our DFT code (73 atoms): 87 s on 16 vCPUs (AMD EPYC).", "elastic bands in r²SCAN and then in HSE06, with their ends' relaxations, in our DFT code (73 atoms): 406 s on 16 vCPUs (AMD EPYC).", "HSE06 single point, in our DFT code (73 atoms): 56 s on 16 vCPUs (AMD EPYC).", "r²SCAN single points that test a closed shell against spin-polarised states, in our DFT code (193 atoms): 526 s on 16 vCPUs (AMD EPYC).", "r²SCAN and HSE06 single points that test a closed shell against spin-polarised states, in our DFT code, 2 runs (73 atoms): 446 to 501 s each on 16 vCPUs (AMD EPYC)."]}